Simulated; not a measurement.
{"formula": "La2Pt6AlSi", "space_group": "Pmmn", "property": "orbital make-up of the electronic states", "method": {"name": "r²SCAN, with Löwdin's projections of the states", "program": "our DFT code", "known_error": "In our tests on 61 crystals, our DFT code and VASP agreed within 0.05 eV on a centre and 1 point on a share nine times in ten, but another choice of orbitals often changes a share by 10 to 60% of itself, and typically moves a centre by 0.1 eV, or by 0.3 for an early metal's d and 0.7 for a metal's p."}, "notes": ["Our DFT code projects the states on free atoms' orbitals, made orthogonal by Löwdin's method, and our own script averages over energy, so counts and shares are approximate.", "A shell's centre is the mean energy of the middle 80% of its filled states, over all its element's atoms, and its marks are the means around their 10% and 90% points. Its count includes its share of the bonds, so a formally empty shell has one too.", "Energies are from the Fermi level, and states are counted down to −12 eV, or −17 for La 5d, Al 3p and Si 3p. A shell may have gaps between its marks, so its centre is a mean and needn't be a level. Weight in a distant band can pull a mark far out, and the centre too.", "Densities of states are of both spins, and are converged to about 5%, except beside narrow peaks and in dips. Those at the Fermi level are averaged over about 0.1 eV, so beside a steep edge they take in its tail.", "The rest of the states lies in shells that aren't named, such as most elements' outer s, or in no orbital, as between the atoms. Most metals' empty p shells aren't projected on, so their neighbours' counts and shares take in part of that weight.", "The d shell of La is wide enough to take in part of the neighbours' states, so its weight in the filled states and at the Fermi level can be too high.", "The f shell of La is empty in the free atom, so its count is mixed in from other states, and its weight in the filled states and at the Fermi level depends much on the projection.", "These states are calculated without spin–orbit coupling, which would split Pt 5d."], "structure": {"origin_choice": 2, "cell": {"a": 5.575, "b": 8.693, "c": 8.21}, "sites": [["La", "4e", 0.25, 0.5037, 0.2226], ["Pt", "4e", 0.25, 0.5008, 0.6108], ["Pt", "4f", 0.0017, 0.25, 0.5047], ["Pt", "4f", 0.5017, 0.25, 0.0171], ["Al", "2a", 0.25, 0.25, 0.7672], ["Si", "2b", 0.25, 0.75, 0.7428]], "relaxed_in": "r²SCAN", "starting_structure": "a calculated one from the Alexandria database"}, "values": {"filled_shells": {"La 5d": {"electrons_per_atom": 1.9, "centre_eV": -3.36, "lower_mark_eV": -6.2, "upper_mark_eV": -0.6}, "La 4f": {"electrons_per_atom": 0.2, "centre_eV": -2.69, "lower_mark_eV": -5.0, "upper_mark_eV": -0.6}, "Pt 5d": {"electrons_per_atom": 9.0, "centre_eV": -3.65, "lower_mark_eV": -5.8, "upper_mark_eV": -1.9}, "Al 3p": {"electrons_per_atom": 2.2, "centre_eV": -3.59, "lower_mark_eV": -6.6, "upper_mark_eV": -0.7}, "Si 3p": {"electrons_per_atom": 2.8, "centre_eV": -4.49, "lower_mark_eV": -7.3, "upper_mark_eV": -0.9}}, "states_at_the_fermi_level_per_eV_per_atom": 0.47, "mean_states_per_eV_per_atom_in_ranges_from_the_fermi_level": {"−1.5 to 0 eV": 0.36, "−0.3 to 0 eV": 0.37, "0 to 0.3 eV": 0.48, "0 to 1.5 eV": 0.54}, "shares_at_the_fermi_level_percent": {"Pt 5d": 37, "La 5d": 21, "Si 3p": 11, "Al 3p": 9, "La 4f": 2, "the rest": 20}, "states_at_the_fermi_level_per_eV_per_atom_of_its_element": {"La 5d": 0.48, "La 4f": 0.051, "Pt 5d": 0.28, "Al 3p": 0.44, "Si 3p": 0.51}}, "ground_state": {"method": "r²SCAN", "program": "our DFT code", "energy_above_hull_meV_per_atom": 46, "magnetic_order": "none"}, "notes_on_the_results": {"notes": ["Within 1.5 eV of the Fermi level the density of states, per eV and atom and averaged over about 0.1 eV, is highest (0.80) at +1.30 eV. Within 1.5 eV of the Fermi level it is lowest (0.28) at −0.35 eV."]}, "run_times": {"this_property": ["Our DFT code, r²SCAN single point with density of states (20 atoms, 140 k-points, 768-point k-mesh for the density of states): 2.1 min on 16 vCPUs (Intel Xeon)."]}}